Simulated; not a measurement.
{"formula": "Li2O", "space_group": "Fm-3m", "property": "point defect", "of": {"defect": "C on O's site"}, "method": {"name": "r²SCAN supercell at one k-point, searched from several starting structures in PBEsol, corrected for its size, and set against HSE06's band edges", "program": "VASP 6.6.1, with our DFT code for the band edges and the permittivity, and pydefect 0.10.1 for the correction", "known_error": "Twenty-four acceptors' levels were 0.26 eV from measured ones on average, and mostly too deep; formation energies were 0.5 eV off for Schottky and Frenkel pairs, nearly all in halides, and a like calculation of neutral oxygen vacancies was 0.8 eV off."}, "notes": ["The remaining notes are on the crystal's structure and ground state.", "The gap in r²SCAN is typically 20 to 30% too narrow, by our tests."], "caution": "Some of these results are doubtful; see the notes after them.", "structure": {"cell": {"a": 4.573}, "sites": [["Li", "8c", 0.25, 0.25, 0.25], ["O", "4a", 0, 0, 0]], "relaxed_in": "r²SCAN", "starting_structure": "a measured one from the Crystallography Open Database"}, "values": {"stable_charges": null, "transition_levels": null, "formation_energy_with_fermi_level_at_valence_band_top_eV": null, "formation_energy_with_fermi_level_in_mid_gap_eV": null}, "ground_state": {"method": "r²SCAN", "program": "our DFT code", "energy_above_hull_meV_per_atom": 0, "magnetic_order": "none"}, "notes_on_the_results": {"notes": ["Charges from +4 to −2 were calculated, in a supercell of 81 atoms whose images lie 9.7 Å apart. There, at one mean-value k-point, away from Γ, VASP relaxed 23 defect structures with PBEsol, and then, with r²SCAN, the best at each charge that the defect held. A relaxation stops, often at its first step in the second functional, once it is predicted to gain under 4 meV more in the first or 8 meV in the second, and that gain is counted. One that runs out of steps may have up to 50 meV left. The size correction (after Kumagai and Oba) uses a static permittivity of 7.0.", "The band edges are HSE06's, by our DFT code, 6.7 eV apart. Aligned by the mean electrostatic potential, HSE06's valence-band top lies 0.82 eV below r²SCAN's, and its conduction-band bottom 0.08 eV above r²SCAN's, whose gap is 5.76 eV with the supercell's settings. Unless it is said below, a deep level stays put while those edges move, so its depth changes by that edge's shift.", "The defect's levels aren't settled, since at a charge of +4 the whole cell rearranged. Started from the same rearrangement, the perfect supercell gains nothing that matters in PBEsol, so the rearrangement is the defect's own, and reaches too far for this cell.", "The study goes on without counting those runs of the defect, so none of the numbers below is settled. As the Fermi level rises through the gap, the defect's charge goes from +4 to +3, then +1, then 0, then −1, then −2. (+4/+3) lies 0.03 eV above the valence-band top and 6.63 eV below the conduction-band bottom. (+3/+1) lies 1.15 eV above the valence-band top and 5.50 eV below the conduction-band bottom. It takes more than one electron at once (negative U), and there the charge +2 lies 0.23 eV higher. (+1/0) lies 2.02 eV above the valence-band top and 4.63 eV below the conduction-band bottom. (0/−1) lies 4.17 eV above the valence-band top and 2.48 eV below the conduction-band bottom. (−1/−2) lies 5.73 eV above the valence-band top and 0.93 eV below the conduction-band bottom.", "At a charge of −2, it has 8 Li at 1.97 Å, where O had 8 Li at 1.98 Å. At a charge of −1, with one unpaired electron and 57% of the atoms' spin on one C, it has 8 Li at 2.00 to 2.04 Å, where O had 8 Li at 1.98 Å. At a charge of 0, with two unpaired electrons and 67% of the atoms' spin on one C, it has 8 Li at 2.08 Å, where O had 8 Li at 1.98 Å. At a charge of +1, with one unpaired electron and 53% of the atoms' spin on one C, it has 8 Li at 2.19 Å, where O had 8 Li at 1.98 Å. At a charge of +3, with one unpaired electron and 59% of the atoms' spin on one C, it has 1 O at 1.25 Å and 2 Li at 1.99 Å, where O had 8 Li at 1.98 Å, and lies 0.9 Å off the site, and one O atom has moved 1.1 Å towards the defect's site.", "Formation energy, not settled: 3.73 eV with the Fermi level in mid-gap (−0.62 eV at the valence-band top and 0.32 eV at the conduction-band bottom), under the conditions of growth that favour the defect most, with chemical potentials, counted from the elements at 0 K, of −0.24 eV for C and −5.95 eV for O, in equilibrium with elemental Li and solid Li₄C₃ from OQMD. Where the energy is below zero, the defect would form until it had moved the Fermi level.", "At a charge of −1 the defect can capture a hole from the valence-band top, which frees 4.17 eV. Its luminescence isn't settled, since its levels aren't, so these numbers are only for information. The atoms then move, by 0.8 amu^½ Å in mass-weighted distance, and give 0.95 eV to phonons, so the emission peaks at 3.22 eV. Of that relaxation, 0.51 eV is the correction for the cell's size, mostly for the ions' polarisation beyond it. The motion and its forces are only those within the cell. By the forces that set off that motion, the phonons' mean energy is 82 meV, and so the Huang–Rhys factor is 12. That makes the band 0.66 eV wide at half its height in the cold, and 0.68 eV at 300 K. The two states' parabolas cross 2.7 eV up, which is the classical barrier to capture without light. Any error in HSE06's gap passes into these energies.", "At a charge of +4 at least one starting structure didn't settle, or rearranged the whole cell, and is left out. That near the valence-band top, and at so high a charge, (+4/+3) may not lie in the gap at all, given the error of the correction for the cell's size.", "These further numbers aren't settled. Another state at a charge of +4 isn't counted, since the whole cell rearranged. If it is counted, then by r²SCAN's own states, at +4, +3, +2, +1, 0, −1 and −2, (+4/+1) lies 1.47 eV above the valence-band top.", "No charge more positive than +4 was calculated, though it may reach one, so a level may be missing, and the formation energy too high. Each charge's spin was chosen in PBEsol, at a k-point that splits degenerate levels, so a higher one may be the true one. Only the nearest neighbours are listed, so longer bonds may be left out."]}, "run_times": {"this_property": ["Our DFT code, r²SCAN single point (3 atoms, 7×7×7 k-mesh): 1 s on 4 vCPUs (AMD EPYC).", "Our DFT code, HSE06 single point with band energies (3 atoms, 6×6×6 k-mesh, bands at 1 k-point): 3 s on 16 vCPUs (Intel Xeon).", "Our DFT code, r²SCAN single point with band energies (3 atoms, 9×9×9 k-mesh, bands at 4 k-points): 1 s on 4 vCPUs (AMD EPYC).", "Our DFT code, r²SCAN DFPT Γ-point phonons, permittivity and Born charges with their ground state (3 atoms, 7×7×7 k-mesh): 3 s on 4 vCPUs (AMD EPYC).", "pydefect, finite-size charge corrections, 26 runs: 2 to 3 s each on 4 vCPUs (Intel Xeon), summing to 54 s.", "Its runs, timed or not, include those on the perfect crystal, and any on an element, but not those behind its hull of competing phases."]}}